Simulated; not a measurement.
{"material": "amorphous Ti₅₁Al₃₁Nb₁₈ oxide", "nominal_atomic_percent": {"Al": 10.56, "Nb": 6.13, "O": 65.93, "Ti": 17.38}, "how_its_cells_were_made": "The learned potential PET-MAD-S 1.6 cooled 6 melts of about 98 atoms (starting temperature 3000 to 3500 K) at 67 to 78 K/ps, with its pressure corrected to DFT's, to 45% of their starting temperature, and then to 300 K in a few ps. VASP, in r²SCAN+rVV10 without spin, then relaxed each glass's atoms and volume at 0 K. Springs kept the hot anions from pairing. So fast a quench leaves more disorder than a real glass has, and the composition may really crystallise or unmix.", "cell": "Number 6 of 6. One cell's values scatter about the glass's.", "atoms_in_the_cell": {"Al": 10, "Nb": 6, "O": 64, "Ti": 17}, "structure": {"method": "A learned potential's quench, last relaxed in r²SCAN+rVV10 by our DFT code.", "cubic_cell_side_angstrom": 10.336, "positions_angstrom": {"Al": [[0.04, 1.55, 2.79], [6.45, 9.72, 5.77], [8.12, 1.04, 0.5], [8.14, 9.78, 2.94], [5.92, 3.53, 4.32], [7.88, 9.37, 8.18], [9.66, 2.63, 8.47], [3.05, 9.94, 0.6], [2.94, 4.04, 4.52], [4.04, 3.1, 7.05]], "Nb": [[4.28, 2.82, 1.66], [3.86, 5.11, 9.66], [5.84, 6.81, 7.68], [9.27, 6.96, 3.38], [8.85, 6.41, 9.64], [0.39, 9.74, 9.51]], "O": [[0.33, 1.13, 8.32], [10.12, 7.56, 5.19], [8.45, 6.37, 1.72], [1.25, 0.28, 0.47], [5.18, 2.46, 8.25], [9.47, 2.17, 4.19], [2.88, 1.77, 7.07], [1.54, 3.12, 5.15], [4.61, 9.02, 0.87], [9.74, 2.53, 6.53], [7.76, 0.38, 6.93], [7.96, 3.08, 8.18], [3.71, 1.17, 1.18], [9.33, 2.47, 10.27], [10.08, 7.91, 10.3], [9.75, 8.93, 3.05], [2.19, 6.18, 9.16], [5.12, 0.24, 6.56], [7.19, 9.81, 1.39], [1.52, 9.33, 7.99], [0.74, 3.74, 8.32], [5.57, 4.99, 8.59], [7.8, 4.88, 10.16], [6.69, 2.02, 0.11], [4.19, 7.98, 7.04], [9.42, 8.49, 7.44], [3.16, 6.19, 1.04], [7.52, 7.8, 9.5], [2.22, 8.56, 4.89], [7.74, 6.09, 7.78], [1.33, 0.5, 3.25], [4.43, 3.49, 5.35], [3.18, 3.71, 2.84], [2.11, 8.4, 10.2], [0.09, 5.39, 0.37], [1.89, 7.22, 6.96], [2.77, 8.87, 2.21], [7.14, 2.93, 5.4], [3.59, 9.96, 9.09], [4.22, 6.86, 3.66], [2.62, 5.59, 5.26], [5.4, 4.37, 0.74], [7.51, 0.15, 4.47], [5.49, 8.56, 4.78], [9.93, 5.11, 3.67], [5.59, 2.51, 2.94], [5.92, 7.04, 1.48], [8.05, 3.77, 2.12], [5.42, 6.17, 5.97], [8.82, 10.21, 9.57], [0.58, 0.1, 5.77], [6.27, 9.86, 9.09], [0.53, 3.06, 2.1], [6.87, 8.36, 6.97], [6.2, 5.11, 3.47], [4.65, 7.18, 9.22], [3.18, 3.6, 10.33], [0.83, 7.1, 2.44], [7.99, 6.29, 5.03], [8.98, 0.83, 2.03], [10.25, 5.13, 6.22], [3.24, 4.54, 7.75], [10.12, 6.19, 8.3], [7.57, 8.04, 3.45]], "Ti": [[6.64, 3.38, 9.24], [4.13, 7.46, 1.95], [9.08, 6.58, 6.54], [10.18, 3.78, 4.88], [8.26, 1.59, 5.61], [0.71, 8.71, 6.36], [1.35, 9.09, 3.31], [1.38, 5.19, 7.59], [4.93, 0.54, 8.26], [6.28, 8.67, 0.37], [1.27, 6.83, 0.7], [6.23, 7.0, 4.31], [9.62, 3.84, 1.15], [6.92, 5.12, 1.71], [2.91, 8.01, 8.45], [3.42, 7.21, 5.44], [1.15, 1.58, 6.67]]}}, "density": {"method": "The volume that VASP's r²SCAN+rVV10 gave after the learned potential's quench.", "known_error": "It was 4% from the measured density (root mean square) in 45 oxide glasses and dense films.", "g_per_cm3": 4.01}, "thermal_conductivity": {"method": "Calculated by the harmonic theory of Allen and Feldman, in r²SCAN+rVV10 without spin, by our plane-wave PAW DFT code. That relaxed the cell's atoms again at its volume, to 0.003 eV/Å, and found its force constants by perturbation theory, at 500 eV and Γ. They were interpolated to 4×4×4 wavevectors, with the long-ranged forces of the Born charges. A mode's diffusivity sums its couplings to the others by the heat flux, and we gave that sum's delta function a Gaussian's standard deviation of 1.3 meV, which is four spacings of the lower half of the modes. The modes have Bose–Einstein statistics, and the structure is frozen at every temperature. Anharmonicity, the long free paths of sound waves, any electrons' heat and a film's interfaces are left out.", "known_error": "It usually reads low, and it failed its check on films. For about 55 bulk oxide glasses at room temperature, it gave a median 0.8 of the measured value, and 0.65 to 1.1 for eight in ten. About a quarter of those were measured as diffusivities, which we multiplied by our own heat capacities. For 19 oxide and nitride films the median was 0.8 too, but that range was 0.5 to 1.6, and it predicted the changes between one laboratory's films no better than assuming none. In–Zn and In–Ga–Zn oxides read 0.45 to 0.75, and no oxide of Hf or Zr could be checked. Other temperatures are nearly unchecked, and the cold values can be much lower still, as Si₃N₄'s was at 100 K.", "at_300_k_w_per_m_k": 1.16, "along_x_y_and_z_at_300_k_w_per_m_k": [1.18, 1.15, 1.16], "by_temperature_w_per_m_k": {"100 K": 0.506, "150 K": 0.752, "200 K": 0.934, "250 K": 1.07, "300 K": 1.16, "400 K": 1.29, "500 K": 1.36, "600 K": 1.4}}, "dielectric_response": {"method": "Perturbation theory in r²SCAN+rVV10 by our DFT code, on a shifted 2×2×2 mesh, with the ions' part from the harmonic modes at Γ. One soft mode can dominate that part in a cell.", "known_error": "These weren't themselves checked against measurements. In 356 oxide cells both constants were a median 2% above those of a method in VASP, whose static constant erred by about 25% against measured oxides. That one was 1.6 to 1.8 times too high for five of nine films with much La or Zr, and only 0.4 to 0.6 of the four highest measured constants, those of Nb₂O₅, SrTa₂O₆, LaLuO₃ and a bismuth borate.", "electronic_dielectric_constant": 4.64, "static_dielectric_constant": 19.2, "mean_born_charges_e": {"Al": 3.37, "Nb": 5.76, "O": -2.33, "Ti": 4.76}}, "run_times": ["r²SCAN+rVV10 relaxation, perturbation theory with a field and Allen–Feldman sums in our DFT code (97 atoms): 480 s on 16 vCPUs (AMD EPYC)."]}